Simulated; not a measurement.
{"fragment": "P2", "formula": "P2", "face": "NiSi(111)", "about": "Part of a survey of atoms and small clusters of C, B, Si and P, some with N or O, which a precursor or co-reactant might leave in the thermal atomic layer deposition of NiSi on itself. The slab was cut from the crystal at rev-vdW-DF2's lattice (a = 5.156, b = 3.364, c = 5.600 Å), and is 8.2 Å thick, with its lowest 57% of atoms held and Ni and Si outermost. In rev-vdW-DF2 it had the lowest surface energy, by only 1 to 3%, of 39 endings of 9 low-index faces that aren't polar, each in its smallest cell, at chemical potentials midway between those of the film's equilibria with its two neighbouring solids. In rev-vdW-DF2's tests of this slab with Cl, CO and an adatom, a finer k-mesh than the energies' moved an energy of adsorption by up to 0.01 eV (0.8%), a wider cell (where the site was the same) by 0.009 eV (0.7%), and more held layers by 0.03 eV (2.3%), where the percentages are of those energies' mean size.", "method": "Plane-wave PAW DFT. rev-vdW-DF2 made the structures and vibrations, from starts that learned potentials proposed, and r²SCAN+rVV10, optB88-vdW and RPBE are single points on those structures. optB88-vdW is close kin to rev-vdW-DF2, so their agreement shows little, and RPBE has no dispersion, so it binds large fragments too weakly. A star marks what is adsorbed. Each fragment is alone in its cell on a clean face, where a film that grows is crowded and rough. Energies are electronic, with no zero-point energy unless they say so. The slab is Ni42Si48, with its lowest 51 atoms held, in a cell of 1.16 nm² by 22.5 Å, with a dipole correction. Its k-mesh is 2×2 shifted for structures and 3×3 shifted for energies, which are extrapolated from a Gaussian smearing of 0.2 eV. Each energy had a search for lower electronic states. rev-vdW-DF2's also tested for a magnet, and the other methods have spin only where it found one. Free molecules and solids were relaxed in rev-vdW-DF2 too, in cells and meshes of their own, and each method has one cutoff for them and the slab. Atoms count as bonded within 1.22 times the sum of their covalent radii plus 0.1 Å, and hollows of different stacking aren't told apart. Wavenumbers are with the slab held still, so by the reduced mass the stretch of a bond to one of its atoms is too low, by up to about half where that atom is much the lighter.", "search": "The learned potential PET-MAD relaxed 40 starts, which were made by docking it at random sites. It then tried 16 changes to the lowest. Another learned potential relaxed 48 more starts. DFT relaxed 5 of the proposed structures.", "known_errors": ["Against 9 binding energies of H, O and small molecules on Ru, Rh and Ir, derived from measurements, the mean absolute error was 0.33 eV (29% of the mean size) in rev-vdW-DF2, 0.49 (43%) in r²SCAN+rVV10, 0.33 (29%) in optB88-vdW and 0.29 (25%) in RPBE. In rev-vdW-DF2, all of them were too strong. RPBE's error is mostly that of NH₃ and two alkanes, which it binds too weakly or not at all. In rev-vdW-DF2, 7 differences between them of over 0.2 eV (0.61 on average) were 25% off, and 100% had the right sign. So rev-vdW-DF2 missed our pass mark (0.2 eV and 25%, with differences under 50% off and 85% right in sign). Trends between faces are barely tested. No measured case had a halogen, a precursor or a large ligand, or was on Mo or a compound.", "No measured case had B, Si, P, a bare cluster or a C–C scission, and the error in an energy of formation grows with each atom.", "A random 75 early fragments were searched again, about three times as hard and from another seed. In rev-vdW-DF2 that found a state over 0.1 eV lower (3% of a mean formation energy) in 6 of them, by at most 0.8 eV. The larger ones among them had had about 50 to 65 starts on PET-MAD, where later ones have 112."], "first_starts_that_became_something_else_on_PET-MAD": {"2 P*": 4}, "formation_energy_eV": {"reaction": "2 PH3(g) → P2* + 3 H2(g)", "rev-vdW-DF2": -1.77, "r²SCAN+rVV10": -1.87, "optB88-vdW": -1.69, "RPBE": -1.17, "range": "0.70 eV, 43% of their mean size (0.18 eV without RPBE)", "signs": "agree"}, "formation_energy_per_atom_eV": {"rev-vdW-DF2": -0.89, "r²SCAN+rVV10": -0.93, "optB88-vdW": -0.85, "RPBE": -0.58}, "in_rev-vdW-DF2": {"bonded": "P to 2 Si; P to 1 Ni and 2 Si", "bonds_to_the_slab_Å": {"P1–Si(s)": [2.27, 2.3], "P2–Si(s)": [2.23, 2.86], "P2–Ni(s)": [2.39]}, "own_bonds_Å": {"P1–P2": 2.27}, "bader_charge_e": -1.27, "bader_charges_e": {"P1": -0.75, "P2": -0.52}, "work_function_eV": {"clean": 4.92, "with_it": 5.09}, "d_band_centre_of_the_bonded_atoms_when_clean_eV": -2.02, "largest_move_of_a_slab_atom_Å": 0.25, "wavenumbers_cm-1": "128 167 230 314 339 369", "poses_and_their_eV_above_it_on_the_structures_mesh": [["P to 2 Si; P to 1 Ni and 2 Si", 0.0], ["P to 1 Ni and 2 Si; P to 1 Ni and 1 Si", 0.03], ["P to 1 Ni and 1 Si; P to 1 Ni and 2 Si", 0.03], ["P to 2 Si; P to 1 Ni and 2 Si", 0.11], ["P to 1 Ni and 3 Si; P to 1 Ni and 1 Si", 0.25]], "structure_Å": "P1 0.00 0.00 1.57; P2 2.19 0.54 1.79; Si(s) -0.75 1.18 -0.27; Si(s) 0.94 -1.08 -0.20; Ni(s) 3.12 -0.43 -0.19; Si(s) 2.41 1.86 0.00"}, "run_times": ["a search for a fragment's poses with the learned potential PET-MAD (92 atoms): 126 s on 16 vCPUs (AMD EPYC).", "relaxations with a learned potential, and not DFT (92 atoms): 7 s on one shared H100.", "rev-vdW-DF2 relaxation of a slab, 6 runs (90 to 92 atoms): 40 to 338 s each on 16 vCPUs (AMD EPYC, Intel Xeon).", "rev-vdW-DF2 single point on a slab, with a search for lower electronic states, 4 runs (90 to 92 atoms): 17 to 276 s each on 16 vCPUs (AMD EPYC).", "r²SCAN+rVV10 single point on a slab, with a search for lower electronic states, 2 runs (90 to 92 atoms): 106 to 109 s each on 16 vCPUs (AMD EPYC).", "optB88-vdW single point on a slab, with a search for lower electronic states, 2 runs (90 to 92 atoms): 37 to 39 s each on 16 vCPUs (AMD EPYC).", "RPBE single point on a slab, with a search for lower electronic states, 2 runs (90 to 92 atoms): 27 to 36 s each on 16 vCPUs (AMD EPYC).", "rev-vdW-DF2 force constants of an adsorbate by finite differences in the DFT code (92 atoms): 525 s on 16 vCPUs (Intel Xeon)."]}